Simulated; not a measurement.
{"formula": "Bi2ZnPtO6", "space_group": "P2_1/c", "property": "relaxed structure and formation energy", "method": {"name": "r²SCAN", "program": "dft", "known_error": "On oxides and halides in our tests, it missed measured formation enthalpies by 0.07 eV per atom and volumes by 1% on average. Its competing phases and elements may have used any of our builds. Put on one zero, their energies agreed within 0.13 meV per atom in nine of ten, but about one magnetic run in fifty ended in another state."}, "notes": ["A learned potential took the relaxation's first steps, and DFT finished it. No distortion of lower symmetry was looked for, except any that an order of spins or orbitals brings, so the crystal may be unstable against one.", "The values with spin–orbit coupling rest on a further run, with no atom moved. All the others leave it out. In our tests on four compounds of Pb, formation energies lay 0.12 eV per atom below measured enthalpies on average without the coupling, and 0.03 below with it.", "The hull is built from a list of measured and predicted phases of these elements, in the same method. Most of those were relaxed by a learned potential and then loosely by DFT, which in a few left the potential's cell as it was.", "In our tests the cohesive energies of 22 transition metals missed by 0.4 eV per atom on average, and a compound carries its elements' errors in proportion.", "Without spin–orbit coupling, which lowers free atoms of Tl, Pb, Bi and Po, the cohesive energy is too high.", "A label such as O1 counts that element's sites, in the structure's order.", "The formation energy is relative to rhombohedral Bi, hcp Zn, fcc Pt and O₂ molecules.", "Our list of phases has no other structure of this formula, so none was compared.", "The gap of an oxide of Zn, Cd, In or tetravalent Sn in r²SCAN is often half the real one."], "structure": {"cell": {"a": 5.551, "b": 5.816, "c": 9.491, "beta": 124.14}, "sites": [["Bi", "4e", 0.2349, 0.0669, 0.7291], ["Zn", "2a", 0, 0, 0], ["Pt", "2d", 0.5, 0, 0.5], ["O", "4e", 0.1594, 0.0431, 0.256], ["O", "4e", 0.2048, 0.6762, 0.021], ["O", "4e", 0.3509, 0.2274, 0.0657]], "relaxed_in": "r²SCAN", "before_relaxation": {"source": "a calculated one from the Alexandria database", "space_group": "P2_1/c", "cell": {"a": 5.597, "b": 5.913, "c": 9.585, "beta": 124.32}, "sites": [["Bi", "4e", 0.2395, 0.0668, 0.7312], ["Zn", "2a", 0, 0, 0], ["Pt", "2d", 0.5, 0, 0.5], ["O", "4e", 0.1521, 0.0462, 0.256], ["O", "4e", 0.2048, 0.6738, 0.0235], ["O", "4e", 0.3628, 0.2233, 0.0698]]}}, "values": {"formation_energy_eV_per_atom": -1.148, "energy_above_hull_meV_per_atom": 44, "cohesive_energy_eV_per_atom": 4.02, "band_gap_eV": 1.51, "gap_is_direct": false, "least_direct_gap_eV": 1.56, "density_g_per_cm3": 10.14, "volume_Å3_per_atom": 12.68, "magnetic_order": "none", "formation_energy_with_spin_orbit_eV_per_atom": -1.065, "band_gap_with_spin_orbit_eV": 1.44, "least_direct_gap_with_spin_orbit_eV": 1.44, "dimensions_of_bonding": 3, "is_polar": false, "nearest_neighbours_Å": {"Pt–O": 2.02, "Zn–O": 2.08, "Bi–O": 2.32}, "neighbours": {"Bi": "8 O (6 at 2.32 to 2.64 and 2 at 3.03 to 3.04 Å) [1 more O at 3.35 Å]", "Zn": "6 O (2 at 2.08, 2 at 2.14 and 2 at 2.15 Å) [ZnO₆ octahedron, angles 80 to 100°]", "Pt": "6 O (2 at 2.02, 2 at 2.03 and 2 at 2.04 Å) [PtO₆ octahedron, angles 83 to 97°]", "O1": "1 Pt at 2.02 Å, 1 Zn at 2.08 Å (Pt–O–Zn 146°) and 2 Bi at 2.35 and 2.36 Å", "O2": "1 Pt at 2.03 Å, 1 Zn at 2.15 Å and 2 Bi at 2.34 and 2.36 Å", "O3": "1 Pt at 2.04 Å, 1 Zn at 2.14 Å and 3 Bi (1 at 2.32, 1 at 2.64 and 1 at 3.03 Å)"}, "shortest_distances_of_other_pairs_Å": {"Bi–Zn": 3.1, "Bi–Pt": 3.26, "Bi–Bi": 3.69, "Zn–Pt": 3.93}, "lowest_mixture_of_other_formulas": [{"formula": "Bi3Pt3O11", "space_group": "Pn-3", "share_of_atoms": 0.464, "formation_energy_eV_per_atom": -0.992, "structure_is_from": "the Materials Project"}, {"formula": "Bi2O3", "space_group": "P2_1/c", "share_of_atoms": 0.273, "formation_energy_eV_per_atom": -1.284, "structure_is_from": "the Materials Project"}, {"formula": "ZnO", "space_group": "P6_3mc", "share_of_atoms": 0.2, "formation_energy_eV_per_atom": -1.636, "structure_is_from": "the Materials Project"}, {"formula": "BiPt2O4", "space_group": "I4_1/a", "share_of_atoms": 0.064, "formation_energy_eV_per_atom": -0.863, "structure_is_from": "our own calculations"}], "energy_above_that_mixture_meV_per_atom": 44}, "notes_on_the_results": {"notes": ["Through its 8 O, Bi shares faces with 1 Zn and 1 Pt, edges with 4 Bi, 2 Zn and 2 Pt, and corners with 6 Bi, 1 Zn and 1 Pt. Through its 6 O, Zn shares faces with 2 Bi, edges with 4 Bi, and corners with 2 Bi and 6 Pt. Through its 6 O, Pt shares faces with 2 Bi, edges with 4 Bi, and corners with 2 Bi and 6 Zn.", "No moments survive from a start with parallel spins.", "The band gap is indirect, from the zone-boundary point k = (0.5, 0, 0) to Γ. The least direct gap lies at the zone-boundary point k = (0.5, 0.5, −0.5). Here k is in the reciprocal axes of the conventional cell."]}, "run_times": {"relaxation_and_ground_state": ["The learned potential PET-MAD, first guess at the structure, which DFT may not use (20 atoms): 9 s on 4 vCPUs (AMD EPYC).", "r²SCAN single point, 2 runs (20 atoms): 9 s (24 k-points) and 17 s (36 k-points, spin-polarised) on 4 vCPUs (AMD EPYC).", "r²SCAN single point (20 atoms, 160 k-points): 10 s on 16 vCPUs (AMD EPYC).", "r²SCAN relaxation (20 atoms, 36 k-points, 7 steps): 11 s on 16 vCPUs (AMD EPYC).", "r²SCAN single point with band energies, 2 runs (20 atoms, 36 k-points): 8 s (bands at 41 k-points) and 14 s (bands at 97 k-points) on 16 vCPUs (AMD EPYC).", "r²SCAN+SOC single point with band energies (20 atoms, 24 k-points, bands at 13 k-points): 14 s on 16 vCPUs (AMD EPYC).", "Together these used 18 vCPU-minutes."]}}